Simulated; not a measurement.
{"formula": "SrFeO3", "space_group": "Pm-3m", "property": "orbital make-up of the electronic states", "method": {"name": "r²SCAN+U (U = 2.5 eV on Fe), with Löwdin's projections of the states", "program": "our DFT code", "known_error": "In our tests on eleven compounds of Cr to Ni, VASP's U, which acts on other orbitals than our DFT code's, gave the d states 1 to 9 points more of the valence edge, in one made the lowest empty state another band's, and moved the d states' centre up by up to 0.4 eV and the anion's p down by up to 0.6 in the five where those were compared, while another choice of orbitals often changes a share by 10 to 60% of itself."}, "notes": ["Our DFT code projects the states on free atoms' orbitals, made orthogonal by Löwdin's method, and our own script averages over energy, so counts and shares are approximate.", "A shell's centre is the mean energy of the middle 80% of its filled states, over all its element's atoms, and its marks are the means around their 10% and 90% points. Its count includes its share of the bonds, so a formally empty shell has one too.", "What a shell has below the lowest energy that is counted, as in the 2s bands of N, O and F, is left out, so its count can be short.", "Energies are from the Fermi level, and states are counted down to −12 eV. A shell may have gaps between its marks, so its centre is a mean and needn't be a level. Weight in a distant band can pull a mark far out, and the centre too.", "The U lowers the filled states of the shell that it acts on and raises the empty ones, so these figures depend on its size.", "Densities of states are of both spins, and are converged to about 5%, except beside narrow peaks and in dips. Those at the Fermi level are averaged over about 0.1 eV, so beside a steep edge they take in its tail.", "The rest of the states lies in shells that aren't named, such as most elements' outer s, or in no orbital, as between the atoms. Most metals' empty p shells aren't projected on, so their neighbours' counts and shares take in part of that weight.", "The empty d shell of Sr is projected on for the shares, and not for the counts.", "The d shell of Sr is wide enough to take in part of the neighbours' states, so its weight at the Fermi level can be too high.", "The remaining notes are on the crystal's structure and ground state.", "r²SCAN+U can choose the wrong magnetic order, or give one to a crystal that really has none."], "caution": "The crystal's structure or ground state is in some doubt; see the notes after the results.", "values": {"filled_shells": {"Fe 3d": {"electrons_per_atom": 5.6, "centre_eV": -6.08, "lower_mark_eV": -7.5, "upper_mark_eV": -2.4}, "O 2p": {"electrons_per_atom": 5.1, "centre_eV": -2.62, "lower_mark_eV": -5.6, "upper_mark_eV": -0.9}}, "states_at_the_fermi_level_per_eV_per_atom": 0.11, "mean_states_per_eV_per_atom_in_ranges_from_the_fermi_level": {"−1.5 to 0 eV": 0.63, "−0.3 to 0 eV": 0.18, "0 to 0.3 eV": 0.1, "0 to 1.5 eV": 0.14}, "shares_at_the_fermi_level_percent": {"O 2p": 74, "Fe 3d": 20, "the rest": 5}, "states_at_the_fermi_level_per_eV_per_atom_of_its_element": {"Sr 4d": 0.002, "Fe 3d": 0.11, "O 2p": 0.13}}, "structure": {"cell": {"a": 3.85}, "sites": [["Sr", "1a", 0, 0, 0], ["Fe", "1b", 0.5, 0.5, 0.5], ["O", "3c", 0, 0.5, 0.5]], "relaxed_in": "r²SCAN+U (U = 2.5 eV on Fe)", "starting_structure": "a calculated one from the Materials Project"}, "ground_state": {"method": "r²SCAN+U", "program": "our DFT code", "energy_above_hull_meV_per_atom": 0, "magnetic_order": "ferromagnetic"}, "notes_on_the_results": {"notes": ["Within 1.5 eV of the Fermi level the density of states, per eV and atom and averaged over about 0.1 eV, is highest (1.19) at −1.40 eV. It stays above half of that from −2.88 to −0.78 eV. Within 1.5 eV of the Fermi level it is lowest (0.097) at +0.70 eV.", "The remaining notes are on the crystal's structure and ground state.", "The Fe ions lie on a symmetry axis and, by a rough count from the net moment, may have their d level partly filled, and no run started from a Jahn–Teller distortion that alternates from ion to ion. So r²SCAN+U could have missed a gap that needs such a distortion, or an order of the orbitals or charges.", "The electrons with a U may settle in several states, and this is the lowest that a search found in this cell.", "The crystal comes out as a metal with its U, which suits insulators: a U favours moments, and an order of charges or orbitals that would open a gap can be missed."]}, "run_times": {"this_property": ["Our DFT code, r²SCAN+U single point with density of states, 2 runs (5 atoms, 9×9×9 k-mesh, 17×17×17 k-mesh for the density of states, spin-polarised): 19 to 20 s each on 4 vCPUs (Intel Xeon).", "Of these, the runs added for the analysis of the shells used 80 vCPU-seconds.", "Of these, the runs added for the analysis of the Fermi level used 76 vCPU-seconds."]}}